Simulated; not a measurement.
{"formula": "K2HfH6", "space_group": "P-62m", "property": "point defect", "of": {"defect": "interstitial Hf"}, "method": {"name": "r²SCAN supercell at one k-point, searched from several starting structures in PBEsol, corrected for its size, and set against HSE06's band edges", "program": "VASP 6.6.1, with our DFT code for the band edges and the permittivity, and pydefect 0.10.1 for the correction"}, "notes": ["Charges from +5 to −2 were calculated, in a supercell of 81 atoms whose images lie 9.8 Å apart. There, at one mean-value k-point, away from Γ, VASP relaxed 24 defect structures with PBEsol, and then, with r²SCAN, the best at each charge that the defect held. A relaxation stops, often at its first step in the second functional, once it is predicted to gain under 4 meV more in the first or 8 meV in the second, and that gain is counted. One that runs out of steps may have up to 50 meV left. The size correction (after Kumagai and Oba) uses a static permittivity of 5.9 to 8.9 by axis.", "The band edges are HSE06's, by our DFT code, 4.9 eV apart. Aligned by the mean electrostatic potential, HSE06's valence-band top lies 0.40 eV below r²SCAN's, and its conduction-band bottom 0.26 eV above r²SCAN's, whose gap is 4.23 eV with the supercell's settings. These values leave out spin–orbit coupling, which narrows the ground state's gap by 0.10 eV. Unless it is said below, a deep level stays put while those edges move, so its depth changes by that edge's shift.", "Each charge's spin was chosen at a k-point that splits degenerate levels, and in PBEsol unless another came close there, so a higher one may be the true one. Only its likeliest places were calculated, so a lower one may have been missed. Only the nearest neighbours are listed, so longer bonds may be left out.", "The remaining notes are on the crystal's structure and ground state.", "The gap in r²SCAN is typically 20 to 30% too narrow, by our tests."], "caution": "Some of these results are doubtful; see the notes after them.", "structure": {"cell": {"a": 6.318, "c": 3.257}, "sites": [["K", "2c", "1/3", "2/3", 0], ["Hf", "1b", 0, 0, 0.5], ["H", "3f", 0.1972, 0, 0], ["H", "3g", 0.6916, 0, 0.5]], "relaxed_in": "r²SCAN", "starting_structure": "a guess, made by putting other elements into another crystal's structure, and relaxing or resizing it with learned potentials"}, "values": {"stable_charges": null, "transition_levels": null, "formation_energy_with_fermi_level_at_valence_band_top_eV": null, "formation_energy_with_fermi_level_in_mid_gap_eV": null}, "ground_state": {"method": "r²SCAN", "program": "our DFT code", "energy_above_hull_meV_per_atom": 0, "magnetic_order": "none"}, "notes_on_the_results": {"notes": ["The defect's levels aren't settled, since at a charge of +5 the whole cell rearranged. Started from the same rearrangement, the perfect supercell gains nothing that matters in PBEsol, so the rearrangement is the defect's own, and reaches too far for this cell.", "The study goes on without counting those runs of the defect, so none of the numbers below is settled. That leaves no calculated state at a charge of +5, though one there may be stable. It may lie far lower, so any formation energy below may be far too high, and any charge beyond those that were calculated is a guess. As the Fermi level rises through the gap, the defect's charge goes from +4 to +3, then +2, then +1, then 0, then −1. (+4/+3) lies 0.72 eV above the valence-band top and 4.16 eV below the conduction-band bottom. (+3/+2) lies 1.57 eV above the valence-band top and 3.31 eV below the conduction-band bottom. (+2/+1) lies 2.42 eV above the valence-band top and 2.46 eV below the conduction-band bottom. (+1/0) lies 3.37 eV above the valence-band top and 1.52 eV below the conduction-band bottom. (0/−1) lies 4.17 eV above the valence-band top and 0.72 eV below the conduction-band bottom.", "At a charge of +4, it has 7 H at 1.85 to 2.01 Å, and 4 H atoms have moved 1.3 Å towards it. At a charge of +3, with one unpaired electron and 72% of the atoms' spin on one Hf, it has 7 H at 1.93 to 2.08 Å, and 2 H atoms have moved 1.3 Å towards it. At a charge of +2, it has 7 H at 1.93 to 2.09 Å, and 2 H atoms have moved 1.3 Å towards it. At a charge of +1, with three unpaired electrons and 62% of the atoms' spin on one Hf, it has 5 H at 1.92 to 2.23 Å, and 2 K atoms have moved 0.8 to 0.9 Å away from it. At a charge of 0, with two unpaired electrons and 63% of the atoms' spin on one Hf, it has 4 H at 1.91 Å, and 2 K atoms have moved 0.7 to 0.8 Å away from it.", "Formation energy, not settled: 4.92 eV with the Fermi level in mid-gap (−2.25 eV at the valence-band top and 5.12 eV at the conduction-band bottom), with a chemical potential, counted from the element at 0 K, of −0.47 eV for Hf, in equilibrium with solid KH from the Materials Project and solid HfH₂ from the Materials Project. By these energies the crystal can't form from H₂ at 1000 K and 1 bar (−0.71 eV for H), so the growth that needs the least of that gas is taken, whether or not it is the best. Where the energy is below zero, the defect would form until it had moved the Fermi level.", "At a charge of +3 the defect can capture an electron from the conduction-band bottom, which frees 3.31 eV. Its luminescence isn't settled, since its levels aren't, so these numbers are only for information. The atoms then move, by 1.4 amu^½ Å in mass-weighted distance, and give 0.43 eV to phonons, so the emission peaks at 2.89 eV. Of that relaxation, 0.30 eV is the correction for the cell's size, mostly for the ions' polarisation beyond it. The motion and its forces are only those within the cell. By the forces that set off that motion, the phonons' mean energy is 118 meV, and so the Huang–Rhys factor is 3.6. That makes the band 0.53 eV wide at half its height in the cold, and 0.53 eV at 300 K. The two states' parabolas cross 4.9 eV up, which is the classical barrier to capture without light. Any error in HSE06's gap passes into these energies.", "At a charge of +5 at least one starting structure didn't settle, or rearranged the whole cell, and is left out. Where Hf has a partly filled d or f shell, its levels are less sure, since r²SCAN misplaces such a shell.", "These further numbers aren't settled. A state at a charge of +5 isn't counted, since the whole cell rearranged. If it is counted, then by r²SCAN's own states, at +5, +4, +3, +2, +1, 0, −1 and −2, (+5/+3) lies 1.21 eV above the valence-band top."], "on_the_method": {"known_error": "This sort of defect wasn't checked systematically, but donors' levels deeper than 0.1 eV were 0.4 eV from measured ones on average, and anion vacancies' 0.6 eV; formation energies were 0.5 eV off for Schottky and Frenkel pairs, nearly all in halides, and a like calculation of neutral oxygen vacancies was 0.8 eV off."}}, "run_times": {"this_property": ["Our DFT code, r²SCAN single point (9 atoms, 112 k-points): 7 s on 4 vCPUs (Intel Xeon).", "Our DFT code, HSE06 single point with band energies (9 atoms, 54 k-points, bands at 4 k-points): 17 s on 16 vCPUs (Intel Xeon).", "Our DFT code, r²SCAN single point with band energies (9 atoms, 225 k-points, bands at 4 k-points): 13 s on 4 vCPUs (Intel Xeon).", "Our DFT code, r²SCAN DFPT Γ-point phonons, permittivity and Born charges with their ground state (9 atoms, 112 k-points, further k-points of its own for the field's response): 12 s on 16 vCPUs (Intel Xeon).", "pydefect, finite-size charge corrections, 29 runs: 2 to 3 s each on 4 vCPUs, summing to 60 s.", "Its runs, timed or not, include those on the perfect crystal, and any on an element, but not those behind its hull of competing phases."]}}